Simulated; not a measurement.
{"formula": "Y3Zn3Ga", "space_group": "Imm2", "property": "electric field gradients and quadrupole couplings", "method": {"name": "r²SCAN", "program": "dft", "known_error": "These runs use the DFT code's usual PAW data, as the ground state did."}, "notes": ["The gradients are for atoms at rest. Vzz is the tensor's principal value of largest size. A coupling is the size of eQVzz/h, for the isotope's tabulated quadrupole moment Q (Stone, IAEA, INDC(NDS)-0833, 2021). A site's number counts its element's sites in the structure's order.", "The gradients are those of the magnetic state, whose order, uneven filling of the orbitals or slight distortion can give a site a gradient or an asymmetry that the structure's symmetry forbids. Where it makes a site's atoms differ, the largest is given. An NQR line leaves out the hyperfine field of that order, which would split it.", "The remaining notes are on the crystal's structure and ground state.", "r²SCAN can give a metal moments that are too large, or that the real one lacks, and can choose the wrong order."], "caution": "Some of these results are doubtful; see the notes after them.", "structure": {"cell": {"a": 3.736, "b": 4.327, "c": 19.13}, "sites": [["Y", "2a", 0, 0, 0], ["Y", "2a", 0, 0, 0.3815], ["Y", "2b", 0, 0.5, 0.1904], ["Zn", "2a", 0, 0, 0.5523], ["Zn", "2a", 0, 0, 0.8282], ["Zn", "2b", 0, 0.5, 0.757], ["Ga", "2b", 0, 0.5, 0.6261]], "relaxed_in": "r²SCAN", "starting_structure": "a calculated one from the Alexandria database"}, "values": {"sites": {"Y1": {"Vzz_1e21_V_per_m2": 1.4, "asymmetry": 0.31}, "Y2": {"Vzz_1e21_V_per_m2": -2.24, "asymmetry": 0.91}, "Y3": {"Vzz_1e21_V_per_m2": -2.14, "asymmetry": 0.64}, "Zn1": {"Vzz_1e21_V_per_m2": 6.05, "asymmetry": 0.06, "isotope": "67Zn", "quadrupole_coupling_size_MHz": 17.9, "highest_NQR_line_MHz": 5.35}, "Zn2": {"Vzz_1e21_V_per_m2": 7.52, "asymmetry": 0.06, "isotope": "67Zn", "quadrupole_coupling_size_MHz": 22.2, "highest_NQR_line_MHz": 6.65}, "Zn3": {"Vzz_1e21_V_per_m2": 7.13, "asymmetry": 0.09, "isotope": "67Zn", "quadrupole_coupling_size_MHz": 21.0, "highest_NQR_line_MHz": 6.3}, "Ga": {"Vzz_1e21_V_per_m2": 7.06, "asymmetry": 0.15, "Vzz_axis": "along a", "isotope": "69Ga", "quadrupole_coupling_size_MHz": 29.2, "highest_NQR_line_MHz": 14.7}}}, "ground_state": {"method": "r²SCAN", "program": "dft", "energy_above_hull_meV_per_atom": 52, "magnetic_order": "ferromagnetic", "kind_of_order_is_decided_in_this_method": false}, "notes_on_the_results": {"notes": ["By Löwdin's projections in the DFT code, Ga's p orbital along the axis of Vzz holds 0.88 electrons, and the two across it 1.08 each on average. These counts move charge from anions to cations, so they compare only between sites with like neighbours, and to about 0.03 electron. In our tests such counts followed large changes of a gradient, but not always those of about 10%.", "At Y1, Y2, Y3, Zn1, Zn2 and Zn3, a coarser mesh of k-points may change the gradient by up to a quarter, or by 0.04 × 10²¹ V/m² where it is small.", "Where the asymmetry is near 1, Vzz's sign and axis say little.", "The remaining notes are on the crystal's structure and ground state.", "The magnetic order is undecided, since the lowest states are too close to rank with confidence."]}, "run_times": {"this_property": ["r²SCAN single point with electric field gradients (7 atoms, 2,700 k-points, spin-polarised): 4.6 min on 16 vCPUs (Intel Xeon).", "r²SCAN single point with electric field gradients on a coarser k-mesh as a check (7 atoms, 1,280 k-points, spin-polarised): 7.3 min on 4 vCPUs (Intel Xeon).", "r²SCAN single point, 2 runs (7 atoms, 560 k-points, spin-polarised): 43 s to 2.0 min each on 16 vCPUs (AMD EPYC).", "Together these used 2.5 vCPU-hours."]}}